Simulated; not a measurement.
{"formula": "Zn2TeSe", "space_group": "Cm", "property": "piezoelectric response", "method": {"name": "r²SCAN+rVV10, from the Berry phases and stresses of strained cells, the Born charges and the vibrations at Γ, at 0 K, with the response to a field in r²SCAN", "program": "dft", "known_error": "In our tests of r²SCAN on three crystals like wurtzite, d₃₃ was 2 to 20% from the measured one, and a soft crystal's coefficients, or those whose electrons' and atoms' parts largely cancel, can be much further off."}, "notes": ["The coefficients are the independent ones of one domain, in Voigt's notation, with x along a and y in the plane of a and b. e is for a held strain, and d for a free crystal.", "The values leave out spin–orbit coupling.", "The remaining notes are on the crystal's structure and ground state.", "The gap in r²SCAN+rVV10 is typically 20 to 30% too narrow, by our tests.", "With spin–orbit coupling a gap in r²SCAN+rVV10 is usually too narrow, so it needn't be nearer the real one than the gap without."], "caution": "Some of these results are doubtful; see the notes after them.", "values": {"largest_longitudinal_e_C_per_m2": 0.03, "largest_longitudinal_d_pC_per_N": 0.4, "largest_shear_d_pC_per_N": 0.5, "size_of_hydrostatic_d_pC_per_N": 0.3, "largest_longitudinal_g_mV_m_per_N": 4.0, "largest_thickness_coupling_k2_percent": 0.0, "largest_shear_thickness_coupling_k2_percent": 0.0, "largest_clamped_film_e31f_C_per_m2": 0.03, "largest_harvesting_figure_GPa": 0.0, "e_C_per_m2": {"e11": 0.0, "e12": 0.01, "e13": 0.02, "e15": 0.0, "e24": 0.02, "e26": 0.01, "e31": 0.0, "e32": 0.03, "e33": 0.0, "e35": 0.01}, "d_pC_per_N": {"d11": -0.1, "d12": 0.1, "d13": 0.2, "d15": -0.1, "d24": 0.4, "d26": 0.3, "d31": -0.1, "d32": 0.3, "d33": 0.0, "d35": 0.4}, "elastic_constants_GPa": {"C11": 108, "C12": 31.4, "C13": 39.1, "C22": 103, "C23": 44.5, "C33": 93.8, "C44": 33.5, "C55": 28.4, "C66": 21.0, "C15": 3.2, "C25": 7.8, "C35": -11.7, "C46": 7.8}}, "structure": {"cell": {"a": 13.736, "b": 4.154, "c": 7.17, "beta": 100.22}, "sites": [["Zn", "2a", 0, 0, 0], ["Zn", "2a", 0.2363, 0, 0.7482], ["Zn", "2a", 0.4827, 0, 0.4668], ["Zn", "2a", 0.7463, 0, 0.2215], ["Te", "2a", 0.4301, 0, 0.8009], ["Te", "2a", 0.6761, 0, 0.54], ["Se", "2a", 0.1819, 0, 0.0543], ["Se", "2a", 0.9276, 0, 0.2906]], "relaxed_in": "r²SCAN+rVV10", "starting_structure": "a calculated one from the Alexandria database"}, "ground_state": {"method": "r²SCAN+rVV10", "program": "dft", "energy_above_hull_meV_per_atom": 18, "magnetic_order": "none"}, "notes_on_the_results": {"notes": ["The longitudinal e is largest in size along (x, y, z) = (0.31, 0.75, 0.58), at +0.03 C/m². Of that, +0.75 comes from the electrons with the atoms held, and −0.72 from the atoms' shifts.", "A plate's most nearly longitudinal thickness vibration has a coupling k² of under 0.1%, however the plate is cut. A shear thickness vibration's k² is under 0.1% in any cut.", "In a film that its substrate holds in the plane, the transverse coefficient e₃₁,f, which is the charge on its faces for a stretch in the plane, is up to 0.03 C/m² in size, with the film's normal along (x, y, z) = (0.36, 0.00, 0.93). The harvesting figure e₃₁,f²/ε is under 0.1 GPa.", "In size, the largest longitudinal d is 0.4 pC/N, along (x, y, z) = (0.30, 0.78, 0.55). The largest voltage coefficient g of a plate with electrodes on its faces, which is d over the free crystal's permittivity, both along its normal, is 4.0 mV m/N, along (x, y, z) = (0.30, 0.78, 0.55). The largest shear coefficient of any cut is 0.5 pC/N in size, with the field along (x, y, z) = (−0.16, 0.51, 0.85), and the shear in a plane that contains the field. The hydrostatic coefficient, which is the polarisation that an equal pressure on all sides gives, is 0.3 pC/N in size.", "No total e here reaches 0.1 C/m², and two programs' values can differ by 0.02 C/m², so e and the figures that follow from it are rough."]}, "run_times": {"this_property": ["r²SCAN+rVV10 finite-difference Γ-point phonons with their ground state (8 atoms, 80 k-points): 89 s on 16 vCPUs (AMD EPYC).", "r²SCAN DFPT permittivity and Born charges with their ground state (8 atoms, 80 k-points, 480-point k-mesh for the density and further k-points of its own for the field's response): 91 s on 16 vCPUs (AMD EPYC).", "r²SCAN+rVV10 single point with Berry-phase polarisation, 9 runs (8 atoms, 320 k-points): 31 to 63 s each on 16 vCPUs (AMD EPYC), summing to 6.5 min.", "Together these used 2.5 vCPU-hours."]}}